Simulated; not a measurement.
{"formula": "Tl2MgV3F12", "space_group": "C2/m", "property": "band gap", "method": {"name": "HSE06, without phonons or spin–orbit coupling", "program": "dft", "known_error": "In our tests HSE06 and r²SCAN disagreed on which magnets are half-metals, as on Co₂MnSi and Co₂FeSi, and we have no test of one spin's gap against measurement."}, "notes": ["HSE06 exaggerates a metal's splitting of the spins, and can make a half-metal of one that really has no such gap, or no moments.", "The calculation keeps the crystal's symmetry, so it could miss a gap that needs orbitals or charges to order, or atoms to pair.", "The remaining notes are on the crystal's structure and ground state.", "r²SCAN+U can choose the wrong magnetic order, or give one to a crystal that really has none.", "With a U, an order of the d orbitals can distort a crystal far more than it really does."], "caution": "The crystal's structure or ground state is in some doubt; see the notes after the results.", "structure": {"cell": {"a": 12.702, "b": 7.321, "c": 7.361, "beta": 124.69}, "sites": [["Tl", "4i", 0.3459, 0, 0.6733], ["Mg", "2a", 0, 0, 0], ["V", "2c", 0, 0, 0.5], ["V", "4e", 0.25, 0.25, 0], ["F", "4i", 0.061, 0, 0.3155], ["F", "4i", 0.3201, 0, 0.0629], ["F", "8j", 0.1256, 0.1946, 0.0754], ["F", "8j", 0.1285, 0.1866, 0.6774]], "relaxed_in": "r²SCAN+U (U = 1 eV on V)", "starting_structure": "a calculated one from the Alexandria database"}, "values": {"band_gap_eV": 0.0, "gap_of_one_spin_eV": 6.79, "sizes_of_the_largest_moments_within_atomic_spheres_μB": {"V": 1.9}}, "ground_state": {"method": "r²SCAN+U", "program": "dft", "energy_above_hull_meV_per_atom": 10, "band_gap_eV": 0.0, "band_gap_with_spin_orbit_eV": 0.0, "magnetic_order": "ferromagnetic", "kind_of_order_is_decided_in_this_method": false}, "notes_on_the_results": {"notes": ["The bands touch, cross or nearly do, so any gap is under 0.05 eV.", "The band edges aren't followed once the gap has closed, so how far the bands overlap or have crossed is unknown.", "It is a half-metal in HSE06: the minority spin has a gap of 6.79 eV, with the Fermi level about 5.2 eV above the gap's lower edge.", "In r²SCAN+U it is a half-metal too.", "The remaining notes are on the crystal's structure and ground state.", "The crystal's relaxation began in space group R-3m with 18 atoms in the primitive cell, and didn't keep that symmetry.", "The magnetic order is undecided, since the lowest states are too close to rank with confidence.", "The ground state's Fermi level lies about 0.3 eV above a gap of about 0.4 eV, with 1 electron between them for every 18 atoms, and about 0.3 eV below a gap of about 1.1 eV, with 2 holes between them for every 18 atoms.", "The crystal comes out as a metal with its U, which suits insulators: a U favours moments, and an order of charges or orbitals that would open a gap can be missed."]}, "run_times": {"this_property": ["HSE06 single point with band energies, 2 runs (18 atoms, 60 k-points, bands at 8 k-points, spin-polarised): 2.3 to 2.9 min each on 16 vCPUs (Intel Xeon).", "PBEsol+U single point, 2 runs (18 atoms, 2×2×2 k-mesh, spin-polarised): 11 to 16 s each on 4 vCPUs (Intel Xeon).", "PBEsol+U search for the lowest filling of the orbitals (18 atoms, 2×2×2 k-mesh, spin-polarised, light settings): 5.8 min on 4 vCPUs (Intel Xeon).", "Together these used 1.8 vCPU-hours."]}}